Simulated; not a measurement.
{"formula": "La2In3SnTe6", "space_group": "C2/m", "property": "orbital make-up of the electronic states", "method": {"name": "r²SCAN+rVV10, with Löwdin's projections of the states", "program": "our DFT code", "known_error": "In our tests on 61 crystals, our DFT code and VASP agreed within 0.05 eV on a centre and 1 point on a share nine times in ten, but another choice of orbitals often changes a share by 10 to 60% of itself, and typically moves a centre by 0.1 eV, or by 0.3 for an early metal's d and 0.7 for a metal's p."}, "notes": ["Our DFT code projects the states on free atoms' orbitals, made orthogonal by Löwdin's method, and our own script averages over energy, so counts and shares are approximate.", "A shell's centre is the mean energy of the middle 80% of its filled states, over all its element's atoms, and its marks are the means around their 10% and 90% points. Its count includes its share of the bonds, so a formally empty shell has one too.", "Energies are from the Fermi level, and states are counted down to −12 eV, or −17 for La 5d, In 5s, In 5p, Sn 5s, Sn 5p, Te 5s and Te 5p. A shell may have gaps between its marks, so its centre is a mean and needn't be a level. Weight in a distant band can pull a mark far out, and the centre too.", "Densities of states are of both spins, and are converged to about 5%, except beside narrow peaks and in dips. Those at the Fermi level are averaged over about 0.1 eV, so beside a steep edge they take in its tail.", "The rest of the states lies in shells that aren't named, such as most elements' outer s, or in no orbital, as between the atoms. Most metals' empty p shells aren't projected on, so their neighbours' counts and shares take in part of that weight.", "The d shell of La is wide enough to take in part of the neighbours' states, so its weight in the filled states and at the Fermi level can be too high.", "The f shell of La is empty in the free atom, so its count is mixed in from other states, and its weight in the filled states and at the Fermi level depends much on the projection.", "These states are calculated without spin–orbit coupling, which would split In 5p, Sn 5p and Te 5p."], "values": {"filled_shells": {"La 5d": {"electrons_per_atom": 1.9, "centre_eV": null, "lower_mark_eV": null, "upper_mark_eV": -0.4}, "La 4f": {"electrons_per_atom": 0.2, "centre_eV": -1.69, "lower_mark_eV": -4.6, "upper_mark_eV": -0.3}, "In 5s": {"electrons_per_atom": 1.7, "centre_eV": -3.49, "lower_mark_eV": -5.9, "upper_mark_eV": -0.2}, "In 5p": {"electrons_per_atom": 1.3, "centre_eV": null, "lower_mark_eV": null, "upper_mark_eV": -1.6}, "Sn 5s": {"electrons_per_atom": 1.9, "centre_eV": -6.02, "lower_mark_eV": -8.5, "upper_mark_eV": -0.9}, "Sn 5p": {"electrons_per_atom": 1.9, "centre_eV": null, "lower_mark_eV": null, "upper_mark_eV": -0.9}, "Te 5s": {"electrons_per_atom": 1.7, "centre_eV": -10.92, "lower_mark_eV": -11.4, "upper_mark_eV": -9.0}, "Te 5p": {"electrons_per_atom": 4.4, "centre_eV": -2.44, "lower_mark_eV": -4.5, "upper_mark_eV": -1.0}}, "states_at_the_fermi_level_per_eV_per_atom": 0.38, "mean_states_per_eV_per_atom_in_ranges_from_the_fermi_level": {"−1.5 to 0 eV": 0.49, "−0.3 to 0 eV": 0.59, "0 to 0.3 eV": 0.19, "0 to 1.5 eV": 0.12}, "shares_at_the_fermi_level_percent": {"Te 5p": 39, "In 5s": 30, "La 5d": 14, "Sn 5p": 4, "Sn 5s": 3, "In 5p": 2, "Te 5s": 2, "La 4f": 2, "the rest": 3}, "states_at_the_fermi_level_per_eV_per_atom_of_its_element": {"La 5d": 0.33, "La 4f": 0.043, "In 5s": 0.46, "In 5p": 0.037, "Sn 5s": 0.15, "Sn 5p": 0.17, "Te 5s": 0.017, "Te 5p": 0.29}}, "structure": {"cell": {"a": 20.308, "b": 4.495, "c": 9.35, "beta": 105.41}, "sites": [["La", "4i", 0.3361, 0, 0.169], ["In", "2a", 0, 0, 0], ["In", "4i", 0.3311, 0, 0.6627], ["Sn", "2c", 0, 0, 0.5], ["Te", "4i", 0.1635, 0, 0.5888], ["Te", "4i", 0.1694, 0, 0.0794], ["Te", "4i", 0.4994, 0, 0.251]], "relaxed_in": "r²SCAN+rVV10", "starting_structure": "a calculated one from the Alexandria database"}, "ground_state": {"method": "r²SCAN+rVV10", "program": "our DFT code", "energy_above_hull_meV_per_atom": 118, "magnetic_order": "none"}, "notes_on_the_results": {"notes": ["Part of La 5d lies far down, among the s bands, which pull its lower mark down to −9.2 eV, and can pull its centre too, which comes out at −2.82 eV, so neither is given as a value.", "Part of In 5p lies far down, among the s bands, which pull its lower mark down to −11.0 eV, and can pull its centre too, which comes out at −4.16 eV, so neither is given as a value.", "Part of Sn 5p lies far down, among the s bands, which pull its lower mark down to −9.3 eV, and can pull its centre too, which comes out at −3.27 eV, so neither is given as a value.", "Within 1.5 eV of the Fermi level the density of states, per eV and atom and averaged over about 0.1 eV, is highest (0.88) at the lower end of that range. Unaveraged, it is under 0.002, as in a gap or a very light band, from about +0.74 to +1.09 eV.", "The remaining notes are on the crystal's structure and ground state.", "The ground state's Fermi level lies about 0.8 eV below a gap of about 0.3 eV, with 1 hole between them for every 12 atoms."]}, "run_times": {"this_property": ["Our DFT code, r²SCAN+rVV10 single point with density of states (12 atoms, 256 k-points, 1,800-point k-mesh for the density of states): 4.2 min on 16 vCPUs (Intel Xeon)."]}}